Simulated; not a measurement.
{"formula": "Bi2GaAlO6", "space_group": "P2_1/c", "property": "band gap", "method": {"name": "HSE06, without phonons or spin–orbit coupling, but for the values that name the coupling", "program": "dft", "known_error": "In our tests on 56 compounds of Tl, Pb or Bi, HSE06 without spin–orbit coupling missed the measured gap by 0.5 eV on average, and was usually too wide."}, "notes": ["HSE06's band edges were sought on its k-mesh, at points where the ground state's bands lie at or near their edges, and where its own levels pointed to a narrower gap. So a place that symmetry doesn't fix is usually taken from those bands, and is only rough.", "The change that spin–orbit coupling makes to the gap is from HSE06 made self-consistent with it.", "In our tests on 16 gaps under 4 eV, HSE06 with the coupling was 0.2 eV narrower than measured on average, and it can be 1 eV narrower in an ionic crystal.", "Coordinates of k are in the reciprocal axes of the conventional cell."], "structure": {"cell": {"a": 5.373, "b": 5.473, "c": 9.345, "beta": 125.06}, "sites": [["Bi", "4e", 0.2438, 0.0435, 0.7502], ["Ga", "2a", 0, 0, 0], ["Al", "2d", 0.5, 0, 0.5], ["O", "4e", 0.1768, 0.2065, 0.4625], ["O", "4e", 0.2575, 0.7152, 0.4619], ["O", "4e", 0.3297, 0.0191, 0.2547]], "relaxed_in": "r²SCAN", "starting_structure": "a calculated one from the Alexandria database"}, "values": {"band_gap_eV": 3.72, "gap_type": "indirect", "valence_top_at": "near k = (0.07, 0.4, −0.07)", "conduction_bottom_at": "Γ", "least_direct_gap_eV": 4.0, "least_direct_gap_at": "Γ", "band_gap_with_spin_orbit_eV": 3.1, "least_direct_gap_with_spin_orbit_eV": 3.37}, "ground_state": {"method": "r²SCAN", "program": "dft", "energy_above_hull_meV_per_atom": 80, "band_gap_eV": 3.11, "band_gap_with_spin_orbit_eV": 2.5, "magnetic_order": "none"}, "run_times": {"this_property": ["HSE06 single point with band energies, 2 runs (20 atoms): 17 s (18 k-points, bands at 2 k-points) and 21 s (24 k-points, bands at 6 k-points) on 16 vCPUs (AMD EPYC).", "HSE06+SOC single point with band energies (20 atoms, 18 k-points, bands at 2 k-points): 1.7 min on 16 vCPUs (AMD EPYC).", "Together these used 38 vCPU-minutes."]}}